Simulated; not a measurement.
{"fragment": "SiHBr", "formula": "SiHBr", "face": "Mo(321)", "about": "Part of a network of reactions for the thermal atomic layer deposition of Mo on itself. The slab was cut from the crystal at rev-vdW-DF2's lattice (a = 3.149 Å), and is 8.2 Å thick, with its lowest 45% of atoms held. It has narrow (110) terraces, between close-packed steps. In rev-vdW-DF2's tests of this slab with Cl, CO and an adatom, a finer k-mesh than the energies' moved an energy of adsorption by up to 0.02 eV (0.9%), a wider cell (where the site was the same) by 0.010 eV (0.5%), and more held layers by 0.007 eV (0.4%), where the percentages are of those energies' mean size.", "method": "Plane-wave PAW DFT. rev-vdW-DF2 made the structures and vibrations, from starts that learned potentials proposed, and r²SCAN+rVV10, optB88-vdW and RPBE are single points on those structures. optB88-vdW is close kin to rev-vdW-DF2, so their agreement shows little, and RPBE has no dispersion, so it binds large fragments too weakly. A star marks what is adsorbed. Each fragment is alone in its cell on a clean face, where a film that grows is crowded and rough. Energies are electronic, with no zero-point energy unless they say so. The slab is Mo66, with its lowest 30 atoms held, in a cell of 1.11 nm² by 25 Å, with a dipole correction. Its k-mesh is 2×2 shifted for structures and 3×3 for energies, which are extrapolated from a Gaussian smearing of 0.2 eV. Each energy had a search for lower electronic states. rev-vdW-DF2's also tested for a magnet, and the other methods have spin only where it found one. Free molecules and solids were relaxed in rev-vdW-DF2 too, in cells and meshes of their own, and each method has one cutoff for them and the slab. Atoms count as bonded within 1.22 times the sum of their covalent radii plus 0.1 Å, and hollows of different stacking aren't told apart. Wavenumbers are with the slab held still, so by the reduced mass the stretch of a bond to one of its atoms is too low, by up to about half where that atom is much the lighter.", "search": "The learned potential PET-MAD relaxed 40 starts, which were made by docking it at random sites. It then tried 16 changes to the lowest. Another learned potential relaxed 96 more starts. DFT relaxed 3 of the proposed structures.", "known_errors": ["Against 9 binding energies of H, O and small molecules on Ru, Rh and Ir, derived from measurements, the mean absolute error was 0.33 eV (29% of the mean size) in rev-vdW-DF2, 0.49 (43%) in r²SCAN+rVV10, 0.33 (29%) in optB88-vdW and 0.29 (25%) in RPBE. In rev-vdW-DF2, all of them were too strong. RPBE's error is mostly that of NH₃ and two alkanes, which it binds too weakly or not at all. In rev-vdW-DF2, 7 differences between them of over 0.2 eV (0.61 on average) were 25% off, and 100% had the right sign. So rev-vdW-DF2 missed our pass mark (0.2 eV and 25%, with differences under 50% off and 85% right in sign). Trends between faces are barely tested. No measured case had a halogen, a precursor or a large ligand, or was on Mo or a compound.", "A random 75 early fragments were searched again, about three times as hard and from another seed. In rev-vdW-DF2 that found a state over 0.1 eV lower (3% of a mean formation energy) in 6 of them, by at most 0.8 eV. The larger ones among them had had about 50 to 65 starts on PET-MAD, where later ones have 112."], "first_starts_that_became_something_else_on_PET-MAD": {"SiH* + Br*": 19, "Br* + H* + Si*": 18, "SiBr* + H*": 1}, "formation_energy_eV": {"reaction": "SiH4(g) + HBr(g) → SiHBr* + 2 H2(g)", "rev-vdW-DF2": -3.25, "r²SCAN+rVV10": -3.54, "optB88-vdW": -3.08, "RPBE": -2.51, "range": "1.03 eV, 33% of their mean size (0.46 eV without RPBE)", "signs": "agree"}, "in_rev-vdW-DF2": {"bonded": "Si to 5 Mo; H to 1 Mo; Br to 1 Mo", "bonds_to_the_slab_Å": {"Si1–Mo(s)": [2.43, 2.47, 2.65, 2.71, 3.07], "H2–Mo(s)": [1.94], "Br3–Mo(s)": [2.78]}, "own_bonds_Å": {"Si1–H2": 1.66, "Si1–Br3": 2.44}, "bader_charge_e": -0.66, "bader_charges_e": {"Si1": 0.44, "H2": -0.54, "Br3": -0.55}, "work_function_eV": {"clean": 4.45, "with_it": 4.44}, "d_band_centre_of_the_bonded_atoms_when_clean_eV": -0.21, "largest_move_of_a_slab_atom_Å": 0.13, "wavenumbers_cm-1": "24 51 120 160 282 341 376 968 1389", "structure_Å": "Si1 0.00 0.00 0.60; H2 1.47 0.50 1.18; Br3 -0.78 -1.19 2.58; Mo(s) -1.11 0.34 -1.53; Mo(s) 0.94 -1.56 -1.41; Mo(s) 1.92 0.88 -0.66; Mo(s) -0.14 2.77 -0.70; Mo(s) -1.02 -2.39 0.09"}, "doubts": ["Some of these results are doubtful; see the notes after them."], "notes_on_the_results": {"doubts": ["In DFT 2 of its 3 starts didn't stay whole, and the lowest of those became Br* + H* + Si*, so this minimum may be a high and short-lived one, whose energy is no guide to how strongly the face binds it."]}, "run_times": ["a search for a fragment's poses with the learned potential PET-MAD (69 atoms): 133 s on 16 vCPUs (AMD EPYC).", "relaxations with a learned potential, and not DFT (69 atoms): 13 s on one shared H100.", "rev-vdW-DF2 relaxation of a slab, 4 runs (66 to 69 atoms): 29 to 725 s each on 16 vCPUs (AMD EPYC, Intel Xeon).", "rev-vdW-DF2 single point on a slab, with a search for lower electronic states, 3 runs (66 to 69 atoms): 16 to 932 s each on 16 vCPUs (AMD EPYC, Intel Xeon).", "r²SCAN+rVV10 single point on a slab, with a search for lower electronic states, 2 runs (66 to 69 atoms): 117 to 149 s each on 16 vCPUs (AMD EPYC).", "optB88-vdW single point on a slab, with a search for lower electronic states, 2 runs (66 to 69 atoms): 36 to 55 s each on 16 vCPUs (AMD EPYC).", "RPBE single point on a slab, with a search for lower electronic states, 2 runs (66 to 69 atoms): 34 to 126 s each on 16 vCPUs (AMD EPYC, Intel Xeon).", "rev-vdW-DF2 force constants of an adsorbate by finite differences in the DFT code (69 atoms): 332 s on 16 vCPUs (Intel Xeon)."]}